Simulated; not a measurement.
{"material": "amorphous SiO₂/largely crystalline HfO₂ with an oxide layer of 75% Sr and 25% Ti", "family": "dipole layers between amorphous silica and largely crystalline hafnia", "design": {"dopant": "Ti", "codopant": "Sr", "share": 75}, "added_cations_1e14_per_cm2": {"Sr": 5.44, "Ti": 1.81}, "method": "Learned potentials made this structure. NEP89 quenched the two films, and PET-MAD relaxed them, and then, with every mass set to 25 u, melted the middle of the stack at 5000 K, held it at 3200 K for 4.5 ps, cooled it to 1400 K in 9 ps and then to 100 K, and relaxed it. r²SCAN at 500 eV (PAW, Γ point, dipole correction) then relaxed it for up to 12 steps, towards 0.12 eV/Å. Atoms tagged 0 stayed where the potentials put them, and those tagged 2 moved as one body. The undoped stacks' and crystalline oxides' values were calculated beforehand in the DFT code, with the same PAW files. A threshold shift is the vacuum step of a blank, which is the same stack with a layer of HfO₂, less this stack's.", "check_against_measurements": "This method missed its check: for six elements, differences between mean shifts were 0.32 V off, where 0.25 was allowed and predicting no change gives 0.44. That supports a large change's direction, and not its size. The other quantities are unchecked. Measured with Sr alone, in other stacks: the most negative of five caps of unknown dose (Kirsch et al., Applied Physics Letters, 2008), whose shifts were 0.25 to 0.6 V in size (Sivasubramani et al., VLSI Symposium 2007). Measured with Ti alone, in other stacks: about +0.25 V for 1 nm of its oxide (Maeng et al., Applied Physics Letters 96, 082905, 2010).", "limits": "There is no silicon channel, gate metal or fixed charge, and the layer was put at the interface by hand. The potentials have no explicit long-range electrostatics. PET-MAD's energies favour large dipoles more than r²SCAN's do, so it probably exaggerates differences between layers. The slab's free faces can set its gap. The melt's height is fixed by an assumed volume for each oxide, which the added thickness mostly repeats.", "note": "This is one small glass. Its step scatters from glass to glass by 0.6 to 1.2 V, depending on the layer, so only the mean of many is a prediction. A state's shares are as the DFT code divides it among the atoms, and another division would give other shares.", "zero_of_the_shifts": "The blank only adds HfO₂ to HfO₂, which should shift nothing, yet its vacuum step lies 0.26 ± 0.05 V from that of the stack with no layer, for an unknown cause. So the zero of these shifts is unsure by about that much, and those from the blank were mostly more negative than the measured ones.", "threshold_shift_of_all_cells_V": {"mean": -0.927, "standard_error": 0.08, "cells": 128, "mean_from_the_stack_with_no_layer": -0.662}, "r2SCAN": {"vacuum_step_hafnia_less_silica_eV": -0.374, "slab_gap_eV": 3.312, "highest_filled_state_shares": {"O": 0.96, "Si": 0.0, "Hf": 0.04, "Sr": 0.0, "Ti": 0.0}, "lowest_empty_state_shares": {"O": 0.22, "Si": 0.01, "Hf": 0.02, "Sr": 0.02, "Ti": 0.74}, "threshold_shift_V": -0.51, "largest_force_left_eV_per_angstrom": 0.358, "dopants": {"Sr": {"effective_coordination_number": 5.58, "oxygen_bond_angstrom": 2.557, "share_of_its_oxygens_on_Si": 0.66, "share_of_its_oxygens_on_Hf": 0.45}, "Ti": {"effective_coordination_number": 4.27, "oxygen_bond_angstrom": 1.886, "share_of_its_oxygens_on_Si": 0.6, "share_of_its_oxygens_on_Hf": 0.3}}, "Si_O_Si_bridges": 39, "oxygens_on_one_Si": 18, "O_O_bonds": 0}, "structure_from_the_learned_potentials": {"cell_angstrom": [10.5, 10.5, 29.0], "elements": "O Si O O O O Si O O O Si O O Si O O Si Si Si O O Si O O O Si Si O Si O O O Si O O Si Si O O Si O Si O Si O O O O Si Si O O Si O O Si O O Si O O O O O O O Si O O O Si O O O Hf O O O O O Hf O O Hf O O Hf O O O Hf O O O Hf O O O Hf O Hf O O O O O O O O O O O Hf O O Hf Hf Hf O O Hf O O Hf Hf Hf Hf Hf Hf Hf O O O Hf Hf Hf O O O O O O Hf O O Sr O O O Ti O O Sr Sr O Ti Sr O Sr Sr O O", "tags": "010010001011001101110100101100110100100110001000000100100001011101101111112212221112112212212112212111222112122222112122222121222111111121111212111111111111111111", "positions_angstrom": [[7.891, 5.193, 6.399], [9.35, 1.819, 10.351], [6.822, 0.282, 8.129], [1.609, 0.13, 8.08], [1.684, 1.384, 10.371], [0.536, 1.276, 5.958], [8.693, 3.921, 7.064], [8.406, 7.182, 8.101], [0.204, 9.692, 13.569], [0.491, 7.145, 7.993], [8.966, 4.672, 10.162], [7.755, 1.888, 9.96], [2.058, 3.404, 5.45], [9.74, 7.282, 9.039], [9.819, 6.062, 10.15], [4.987, 10.157, 10.076], [4.563, 2.6, 8.338], [5.239, 10.253, 14.851], [3.745, 3.731, 10.95], [7.544, 5.028, 10.828], [5.439, 8.671, 7.832], [9.14, 9.339, 13.82], [3.94, 5.146, 5.311], [1.858, 6.798, 5.72], [3.042, 4.919, 10.096], [4.308, 0.776, 6.009], [6.018, 5.553, 10.863], [5.515, 1.235, 14.287], [6.03, 9.64, 8.983], [7.02, 7.79, 5.926], [5.853, 6.87, 11.773], [8.296, 2.365, 15.972], [7.302, 1.797, 8.395], [9.858, 8.638, 9.946], [4.41, 7.724, 5.565], [0.564, 7.515, 6.397], [8.746, 9.393, 10.861], [9.622, 7.086, 5.769], [4.414, 2.258, 5.261], [2.337, 2.388, 13.579], [9.249, 0.435, 11.241], [1.221, 1.483, 8.882], [6.127, 2.892, 8.436], [3.434, 6.524, 6.047], [5.181, 4.309, 11.585], [3.928, 3.719, 7.383], [5.436, 10.142, 5.652], [4.317, 1.161, 7.601], [8.194, 6.815, 6.52], [3.628, 3.622, 5.794], [8.135, 2.38, 7.111], [3.142, 3.088, 12.313], [0.884, 2.815, 6.379], [3.536, 6.479, 7.656], [10.051, 1.495, 8.949], [1.424, 10.497, 6.458], [8.848, 4.271, 8.624], [2.868, 0.084, 5.721], [5.616, 8.594, 6.216], [9.613, 3.347, 10.93], [0.703, 9.109, 6.139], [5.634, 3.305, 19.35], [2.356, 0.764, 13.643], [7.329, 9.27, 10.074], [10.112, 3.799, 6.29], [4.072, 2.554, 9.88], [3.725, 6.256, 9.273], [1.507, 2.741, 7.895], [5.348, 5.85, 9.425], [8.45, 0.191, 14.385], [8.289, 3.955, 16.411], [3.245, 7.525, 10.041], [9.051, 10.09, 17.186], [6.679, 6.092, 19.976], [10.176, 0.729, 22.21], [8.429, 10.113, 21.923], [10.053, 0.933, 20.002], [6.677, 9.791, 23.735], [8.427, 7.389, 21.731], [8.424, 2.139, 21.724], [8.386, 10.372, 19.268], [8.717, 4.884, 15.18], [1.748, 9.795, 18.952], [4.925, 8.643, 23.312], [9.762, 8.765, 19.623], [1.076, 7.534, 15.103], [1.425, 8.645, 23.316], [1.425, 4.866, 21.926], [8.938, 6.996, 17.57], [4.925, 10.114, 21.92], [8.425, 3.39, 23.31], [4.503, 9.733, 18.641], [8.426, 4.864, 21.923], [3.192, 7.253, 19.836], [8.45, 7.173, 19.535], [3.177, 2.098, 23.679], [3.18, 7.349, 23.688], [3.066, 8.197, 12.991], [6.676, 5.978, 22.214], [5.53, 9.231, 13.562], [1.337, 1.713, 19.547], [7.015, 1.002, 17.922], [4.923, 4.866, 21.924], [6.672, 7.35, 23.683], [6.675, 2.098, 23.677], [3.207, 1.192, 20.055], [6.348, 9.786, 15.953], [4.922, 7.39, 21.728], [5.108, 6.416, 14.398], [4.923, 2.14, 21.723], [10.172, 2.097, 23.682], [1.425, 10.115, 21.923], [3.175, 0.729, 22.208], [1.422, 7.392, 21.733], [4.01, 4.58, 17.401], [1.31, 8.025, 19.685], [8.427, 8.642, 23.314], [2.968, 10.425, 17.44], [3.174, 9.791, 23.736], [1.422, 2.142, 21.726], [4.924, 3.39, 23.309], [10.177, 9.789, 23.739], [10.173, 7.347, 23.692], [10.393, 8.238, 16.571], [10.175, 5.98, 22.217], [5.158, 1.447, 19.287], [1.424, 3.392, 23.312], [6.677, 0.727, 22.208], [3.174, 5.98, 22.216], [5.066, 8.015, 19.492], [1.028, 7.101, 17.902], [1.135, 4.517, 16.48], [6.74, 0.627, 20.214], [0.286, 5.113, 18.219], [5.685, 4.959, 18.354], [2.672, 3.278, 16.93], [6.675, 4.538, 23.737], [1.559, 1.564, 17.492], [3.779, 9.83, 15.521], [10.242, 6.12, 20.022], [4.085, 1.652, 17.475], [10.175, 4.538, 23.739], [2.001, 9.231, 14.352], [3.173, 4.538, 23.739], [5.404, 6.967, 17.888], [0.009, 1.366, 15.246], [8.51, 8.822, 12.371], [6.733, 4.466, 16.723], [1.28, 9.784, 16.25], [7.687, 0.541, 16.344], [1.453, 3.669, 18.999], [0.857, 2.986, 13.707], [0.354, 5.29, 14.293], [5.36, 3.834, 14.581], [9.127, 4.137, 17.801], [4.804, 7.555, 13.114], [6.279, 0.552, 11.975], [3.116, 2.982, 14.958], [6.956, 7.206, 15.946], [2.66, 9.656, 10.607], [8.997, 8.189, 14.97], [7.145, 8.714, 19.37]]}, "structure_after_r2SCAN": {"cell_angstrom": [10.5, 10.5, 29.0], "elements": "O Si O O O O Si O O O Si O O Si O O Si Si Si O O Si O O O Si Si O Si O O O Si O O Si Si O O Si O Si O Si O O O O Si Si O O Si O O Si O O Si O O O O O O O Si O O O Si O O O Hf O O O O O Hf O O Hf O O Hf O O O Hf O O O Hf O O O Hf O Hf O O O O O O O O O O O Hf O O Hf Hf Hf O O Hf O O Hf Hf Hf Hf Hf Hf Hf O O O Hf Hf Hf O O O O O O Hf O O Sr O O O Ti O O Sr Sr O Ti Sr O Sr Sr O O", "tags": "010010001011001101110100101100110100100110001000000100100001011101101111112212221112112212212112212111222112122222112122222121222111111121111212111111111111111111", "positions_angstrom": [[7.891, 5.193, 6.399], [9.368, 1.813, 10.32], [6.822, 0.282, 8.129], [1.609, 0.13, 8.08], [1.668, 1.409, 10.368], [0.536, 1.276, 5.958], [8.693, 3.921, 7.064], [8.406, 7.182, 8.101], [-0.173, 10.081, 13.487], [0.491, 7.145, 7.993], [8.995, 4.65, 10.158], [7.773, 1.924, 9.944], [2.058, 3.404, 5.45], [9.74, 7.282, 9.039], [9.837, 6.061, 10.149], [4.996, 10.193, 10.055], [4.563, 2.6, 8.338], [4.859, 10.142, 14.556], [3.723, 3.801, 10.865], [7.593, 4.968, 10.86], [5.439, 8.671, 7.832], [8.82, 9.529, 13.575], [3.94, 5.146, 5.311], [1.858, 6.798, 5.72], [3.065, 4.988, 9.982], [4.308, 0.776, 6.009], [6.087, 5.552, 10.848], [5.3, 1.195, 14.257], [6.03, 9.64, 8.983], [7.02, 7.79, 5.926], [5.939, 6.88, 11.709], [7.62, 2.658, 15.146], [7.302, 1.797, 8.395], [9.883, 8.658, 9.871], [4.41, 7.724, 5.565], [0.564, 7.515, 6.397], [8.716, 9.386, 10.742], [9.622, 7.086, 5.769], [4.414, 2.258, 5.261], [2.001, 2.426, 13.248], [9.243, 0.398, 11.129], [1.221, 1.483, 8.882], [6.127, 2.892, 8.436], [3.434, 6.524, 6.047], [5.171, 4.316, 11.511], [3.928, 3.719, 7.383], [5.436, 10.142, 5.652], [4.317, 1.161, 7.601], [8.194, 6.815, 6.52], [3.628, 3.622, 5.794], [8.135, 2.38, 7.111], [2.984, 3.275, 12.18], [0.884, 2.815, 6.379], [3.536, 6.479, 7.656], [10.059, 1.491, 8.907], [1.424, 10.497, 6.458], [8.848, 4.271, 8.624], [2.868, 0.084, 5.721], [5.616, 8.594, 6.216], [9.676, 3.335, 10.876], [0.703, 9.109, 6.139], [5.214, 3.68, 18.79], [2.184, 0.82, 13.212], [7.327, 9.192, 9.948], [10.112, 3.799, 6.29], [4.033, 2.574, 9.854], [3.885, 6.251, 9.251], [1.507, 2.741, 7.895], [5.467, 5.762, 9.349], [7.869, 0.328, 13.75], [7.918, 4.172, 15.705], [3.638, 7.483, 10.233], [8.583, 10.631, 16.532], [6.364, 6.444, 19.381], [9.897, 1.085, 21.641], [8.149, 10.469, 21.354], [9.726, 1.19, 19.406], [6.397, 10.147, 23.166], [8.148, 7.745, 21.162], [8.144, 2.496, 21.154], [8.046, 10.729, 18.553], [8.452, 5.142, 14.551], [1.56, 9.852, 18.546], [4.646, 9.0, 22.743], [9.471, 9.016, 18.511], [0.647, 7.752, 14.697], [1.145, 9.001, 22.746], [1.145, 5.223, 21.356], [8.663, 6.873, 17.104], [4.646, 10.47, 21.351], [8.146, 3.747, 22.74], [4.246, 10.019, 18.191], [8.147, 5.22, 21.354], [2.972, 7.312, 19.304], [8.156, 7.478, 18.98], [2.897, 2.454, 23.11], [2.901, 7.706, 23.119], [2.568, 8.377, 12.562], [6.396, 6.334, 21.645], [5.058, 9.254, 13.171], [0.978, 2.098, 19.068], [6.467, 1.333, 17.27], [4.644, 5.222, 21.355], [6.393, 7.706, 23.114], [6.395, 2.455, 23.108], [2.85, 1.492, 19.48], [6.031, 9.672, 15.577], [4.642, 7.747, 21.159], [4.354, 6.459, 13.738], [4.644, 2.496, 21.154], [9.892, 2.453, 23.113], [1.146, 10.471, 21.353], [2.896, 1.085, 21.639], [1.143, 7.749, 21.164], [3.799, 4.805, 16.609], [1.126, 8.068, 19.101], [8.148, 8.999, 22.745], [2.629, 10.672, 17.071], [2.895, 10.147, 23.166], [1.142, 2.498, 21.156], [4.645, 3.747, 22.74], [9.898, 10.146, 23.17], [9.893, 7.704, 23.122], [10.043, 8.503, 16.27], [9.896, 6.337, 21.648], [4.838, 1.788, 18.766], [1.144, 3.749, 22.742], [6.398, 1.084, 21.638], [2.895, 6.337, 21.647], [4.834, 8.278, 18.92], [0.771, 7.209, 17.323], [0.799, 4.756, 15.935], [6.508, 1.036, 19.614], [-0.209, 5.36, 17.553], [5.355, 5.276, 17.728], [2.306, 3.553, 16.556], [6.395, 4.895, 23.168], [1.202, 1.791, 17.076], [3.402, 9.848, 15.234], [9.96, 6.449, 19.475], [3.717, 1.937, 17.018], [9.895, 4.894, 23.17], [1.638, 9.387, 14.043], [2.894, 4.895, 23.17], [5.085, 7.267, 17.277], [-0.441, 1.641, 15.035], [8.47, 8.719, 12.188], [6.453, 4.832, 16.13], [0.922, 9.993, 15.95], [7.02, 0.842, 15.666], [1.08, 4.013, 18.441], [0.52, 3.014, 13.278], [0.164, 5.484, 13.743], [4.862, 3.919, 14.309], [8.846, 4.062, 17.032], [4.307, 7.602, 12.462], [6.234, 0.712, 11.966], [2.676, 2.99, 14.663], [6.6, 7.245, 15.17], [2.65, 9.709, 10.468], [8.612, 8.476, 14.78], [6.871, 9.044, 18.826]]}, "run_times": ["melt and quench of 2 cells with the learned potential PET-MAD, 64 runs (162 atoms): 2,042 to 5,028 s each on 4 vCPUs (AMD EPYC, Intel Xeon).", "r²SCAN relaxation, 128 runs (162 atoms): 118 to 1,230 s each on 16 vCPUs (AMD EPYC, Intel Xeon).", "HSE06 single point, 4 runs (162 atoms): 370 to 527 s each on 16 vCPUs (AMD EPYC)."]}